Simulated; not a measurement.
{"film": "hydrogenated amorphous silicon nitride (SiN:H) with 20% H", "gas": "O₂", "method": "Plane-wave PAW DFT in VASP 6.6.1, at Γ, in fixed periodic cells with one neutral molecule or atom of the gas. The learned potential PET-MAD-S 1.6, with D3, proposed the sites and paths, and chose the optimiser's steps. It knows no spin, so it was shown N₂ in place of O₂. The search can therefore miss places where O₂ takes an electron from the film or reacts with it. Any structure here was then relaxed on r²SCAN+rVV10's own forces, with a cutoff of 400 eV and VASP's standard PAW datasets for most non-metals. Those settings also gave the vibrations, and leave multiple bonds such as N₂'s about 1% too long. Energies are single points at those structures, with more accurate datasets and a cutoff of 600 eV, in r²SCAN+rVV10, rev-vdW-DF2, PBE0-D3(BJ) and r²SCAN. The last lacks long-range dispersion, and any of them may prefer another site or path than the first's. O₂ is held in its triplet. Energies have no zero-point or thermal term, unless they say so.", "cells": "The film is modelled by 5 periodic cells, with no surface, which were chosen from 12 for a low energy and a wide gap. Each was built from chosen groups, with no dangling bond, by Wooten, Winer and Weaire's bond switching on our own rough springs, at a chosen 2.5 g/cm³, so its chemistry is assumed, and a deposited film has more defects. The learned potential PET-MAD-S 1.6 then relaxed each, with or without a brief anneal, and kept whichever of 40 or more local disturbances lowered it, and r²SCAN+rVV10 relaxed it to zero stress. Relaxing them left one twofold N, in the fourth. This case tried 5 of them, with their atoms relaxed again in VASP.", "check_against_measurements": "This case has no verdict of its own. r²SCAN+rVV10's medians, with zero-point energy, were compared with measurements by marks that were set beforehand. Plain, melt-quenched amorphous SiO₂ passes, against silica glass. For He, Ne, H₂, O₂, Ar and N₂ the barriers to diffusion are off by 0.11 eV (14%) on average, and the permeabilities, at 200 to 1,000 °C, by a factor of 5. With Kr too, the permeabilities' activation energies are off by 0.16 eV (19%). Ar's barriers are too high, and O₂'s and N₂'s too low. SiO₂ of ordinary density that was built by bond switching is too open: its permeabilities are about 30 times too high, and their activation energies just miss their mark of 25%. A looser set of four barriers to diffusion, whose real films may differ from these cells, is off by 44%, and misses its mark of 35%. He's in amorphous ZrSiO₄ is within 1%, and water's is too low by under 10% in SiO₂ and by about a quarter in porous SiCOH, but H₂'s in hydrogenated carbon is six times too high. Against membranes that probably have pores or defects, with no mark, the activation energies of He and H₂ in SiC:H are six to eight times too high, and in the most methylated SiCOH, He's is about 20% too high and CO₂'s a third of the measured one. So a deposited film may pass a gas far more easily than these cells do.", "known_errors": "These are of the barrier to permeation in r²SCAN+rVV10, with percentages of the values' mean size. A case's cells scatter by 0.42 eV (37%) on average, as a standard deviation, so a median of five is itself rough. In cells of 22 films, nearly all of light elements, eight k-points or single points in a second code (our DFT code) each moved it by under 0.01 eV (under 1%) on average. Relaxing at the final settings moved it by 0.02 eV (1%), mostly through one cell that fell by a fifth. In the learned potential, eight copies of the cell with one molecule lowered it by 0.04 eV (3%) on average, and by up to 0.12 eV, in the 20 that converged. A harder search from another seed gave the same value, to 0.03 eV, in 24 of 28 cells, a lower one in two, a higher one in one, and no path in one. ", "film_alone": {"atoms_in_a_cell": {"Si": 44, "N": 62, "H": 26}, "density_g_per_cm3": 2.52, "median_gap_at_Γ_eV": {"r²SCAN+rVV10": 4.0, "rev-vdW-DF2": 3.49, "PBE0-D3(BJ)": 5.73, "r²SCAN": 4.16}}, "definitions": "A cell's path is the lowest that was found on which the gas can go on without end, in any one direction, through the periodic film. A window is a narrow place between two voids, and a top is a maximum of the energy along a path. The barrier to permeation is the highest top's energy minus the free gas's, and is negative where the whole path lies below that. The barrier to diffusion is that top's energy minus the cell's lowest site's, for a gas that has come to equilibrium among the sites. The gas has to stay whole, with no new covalent bond, though it may bind to a metal's ion, and H₂O, NH₃, HF and H₂ to any cation. Nothing here includes pinholes, cracks, grain boundaries, pores wider than a cell or transport after a reaction, any of which can carry far more in a real film. The potential searched the windows, dropping any hop in which the gas reacts, and it alone shows that a path joins up. DFT converged those of its tops that could be the highest, and their rivals, and then relaxed to both sides of the highest. A ring is a loop of the film's bonds at that top. The gas is followed in straight lines from the top to the minima on both sides, and may cross the smallest ring well before or after the top, which counts only if that ring is still whole. A larger ring is also named if one was found around the gas at the top. A top's lowest vibration is taken for the one along the path, and is left out. The gas's vibrations are harmonic, with the film held. One whose force constant is negative or under 0.05 eV/Å² is listed as soft, and is raised to that wherever it's used. The film's strain energy is that of its atoms as they stand, with the gas taken away, minus the relaxed film's. Two of the film's atoms count as bonded up to 0.33 Å beyond their covalent radii's sum, but not a metal to a metal, Si or Ge, nor two cations that only share an edge. A bond is listed as broken or made only if their distance also changes by more than 0.5 Å.", "cells_with_a_value": 4, "doubts": ["Some of these results are doubtful; see the notes after them."], "median_barrier_to_permeation_eV": {"r²SCAN+rVV10": 1.85, "rev-vdW-DF2": 1.82, "PBE0-D3(BJ)": 2.07, "r²SCAN": 2.15}, "methods_with_dispersion_agree_on_that": {"on_the_sign": true, "spread_eV": 0.25, "as_a_percent_of_r²SCAN+rVV10's": 14}, "median_barrier_to_diffusion_eV": {"r²SCAN+rVV10": 1.81, "rev-vdW-DF2": 1.68, "PBE0-D3(BJ)": 1.9, "r²SCAN": 1.84}, "r²SCAN+rVV10's_medians_with_the_gas's_zero-point_energy_eV": {"permeation": 1.9, "diffusion": 1.83}, "rough_permeability": {"about": "By transition-state theory at each cell's highest top alone: (kT/h) × (q_top/q_gas) × exp(−E/kT) × L²/(3V) ÷ RT. E is the barrier to permeation with no zero-point energy, L the path's repeat and V the cell's volume. q_top is the partition function of the gas's vibrations there, less the lowest, and q_gas the free ideal gas's in a unit volume, both from the bottoms of their wells. Every method takes r²SCAN+rVV10's vibrations. For a dilute gas, the flux through a film is this times the difference in pressure, divided by the thickness. It leaves out other paths and tops, tunnelling, the film's own motion and any change in the film on heating. It's therefore uncertain by a power of ten at best, and by many where the barrier is high, the film is cold or the cells differ.", "median_log10_of_mol_per_m_s_Pa": {"25 °C": {"r²SCAN+rVV10": -47.8, "rev-vdW-DF2": -47.2, "PBE0-D3(BJ)": -51.4, "r²SCAN": -52.9}, "200 °C": {"r²SCAN+rVV10": -35.9, "rev-vdW-DF2": -35.6, "PBE0-D3(BJ)": -38.2, "r²SCAN": -39.1}, "400 °C": {"r²SCAN+rVV10": -29.9, "rev-vdW-DF2": -29.6, "PBE0-D3(BJ)": -31.4, "r²SCAN": -32.1}}, "r²SCAN+rVV10's_in_each_cell": {"25 °C": [-42.6, -82.9, -53.0, -28.5], "200 °C": [-32.7, -58.2, -39.2, -23.6], "400 °C": [-27.6, -45.7, -32.1, -21.1]}}, "by_cell": {"cell 1": {"search": "The potential tried 71 windows and relaxed 18 hops among 21 sites, in 19,060 force calls. The path repeats after 11.0 Å. DFT was run at 1 of its 6 tops, and at 0 of rival paths.", "highest_top": {"energy_above_the_free_gas_eV": {"r²SCAN+rVV10": 1.54, "rev-vdW-DF2": 1.6, "PBE0-D3(BJ)": 1.69, "r²SCAN": 1.82}, "r²SCAN+rVV10": {"it_is": "a converged saddle", "zero-point_energy_above_the_free_gas's_eV": 0.06, "gas's_wavenumbers_per_cm": [200, 220, 290, 360, 1470], "gas's_bonds_Å": [1.243], "nearest_contacts_Å": "O···H 1.90, O···H 1.99, O···H 2.11, O···H 2.23, O···H 2.28, O···N 2.50", "gas's_Bader_charge": -0.21, "gas's_share_of_its_free_spin": 0.9, "from_its_centre_to_the_untouched_film's_nearest_atom_Å": 1.37, "film's_largest_move_Å": "H 0.71", "film's_strain_energy_eV": 0.47, "film's_bonds_changed": "none", "gas's_atoms_from_its_centre_Å": "O 0.09 0.61 0.10; O -0.09 -0.61 -0.10", "film's_atoms_within_4_Å_of_that_centre": "H 0.94 0.74 -1.59; H -0.97 1.06 1.73; H -0.72 -1.09 1.84; H -1.31 1.12 -1.55; N 1.65 0.05 -1.78; H 1.85 0.83 1.52; N -2.64 -0.52 0.16; Si 0.33 -0.62 2.76; N 1.35 0.71 2.40; Si -2.50 0.26 -1.40; Si -2.37 0.70 1.52; Si 2.78 -0.60 -0.70; N 2.27 -2.01 0.14; N 3.42 0.62 0.30; Si 1.58 -0.82 -3.21; H -1.94 3.03 -1.09; N -2.52 -0.84 -2.69; N 1.41 -1.96 2.94; N -3.09 2.16 0.92; H 0.73 -3.79 0.71; Si 1.93 -3.24 -1.13"}}, "barrier_to_diffusion_eV": {"r²SCAN+rVV10": 1.61, "rev-vdW-DF2": 1.57, "PBE0-D3(BJ)": 1.63, "r²SCAN": 1.61}, "the_step_across_that_top_in_r²SCAN+rVV10": {"gas's_move_Å": 4.9, "film's_largest_move_Å": 0.4, "smallest_ring_found_that_the_gas_passes_through": "Si₈N₈", "top_above_the_minima_on_its_two_sides,_at_the_relaxations'_settings_eV": [0.96, 1.59]}}, "cell 2": {"search": "The potential tried 73 windows and relaxed 26 hops among 24 sites, in 31,816 force calls. The path repeats after 10.8 Å. DFT was run at 1 of its 3 tops, and at 3 of rival paths.", "highest_top": {"energy_above_the_free_gas_eV": {"PBE0-D3(BJ)": 4.15, "r²SCAN": 4.19}, "r²SCAN+rVV10": {"it_is": "a converged saddle", "zero-point_energy_above_the_free_gas's_eV": 0.06, "gas's_wavenumbers_per_cm": [300, 310, 360, 460, 1180], "gas's_bonds_Å": [1.281], "nearest_contacts_Å": "O···H 1.76, O···H 1.96, O···H 2.01, O···N 2.10, O···Si 2.32, O···N 2.45", "gas's_Bader_charge": -0.42, "gas's_share_of_its_free_spin": 0.77, "from_its_centre_to_the_untouched_film's_nearest_atom_Å": 1.27, "film's_largest_move_Å": "H 0.90", "film's_strain_energy_eV": 1.51, "film's_bonds_changed": "none", "gas's_atoms_from_its_centre_Å": "O -0.23 -0.56 0.22; O 0.23 0.56 -0.22", "film's_atoms_within_4_Å_of_that_centre": "H 1.15 -0.57 -1.22; H -1.43 0.59 -1.26; H 1.38 -0.83 1.39; N -2.04 -0.03 -0.72; N 1.38 -0.01 1.99; N -1.27 1.34 1.82; Si 1.87 1.43 1.17; Si -2.47 0.68 0.79; Si -0.19 0.19 2.69; H -0.15 -2.91 -0.54; N 0.80 2.81 0.75; Si 1.59 -0.37 -2.54; N 2.78 1.20 -0.22; N -0.98 -2.81 -1.12; N -0.75 -1.42 2.95; Si -0.67 3.00 1.67; N -3.16 -0.70 1.56; Si -2.99 -0.89 -1.84; N 0.75 -1.72 -3.33; Si -0.75 -2.47 -2.81; Si -2.31 -1.98 2.34; N 1.25 1.05 -3.49; H -0.65 2.70 -2.80; H 2.44 -3.13 0.13; Si 3.93 0.00 -0.66; N -3.46 1.98 0.29"}}, "barrier_to_diffusion_eV": {"rev-vdW-DF2": 3.62, "PBE0-D3(BJ)": 3.87, "r²SCAN": 3.81}, "the_step_across_that_top_in_r²SCAN+rVV10": {"gas's_move_Å": 6.5, "film's_largest_move_Å": 1.3, "smallest_ring_found_that_the_gas_passes_through": "Si₇N₇", "top_above_the_minima_on_its_two_sides,_at_the_relaxations'_settings_eV": [2.85, 3.25]}}, "cell 3": {"search": "The potential tried 71 windows and relaxed 12 hops among 18 sites, in 20,750 force calls. The path repeats after 11.1 Å. DFT was run at 1 of its 3 tops, and at 0 of rival paths.", "highest_top": {"energy_above_the_free_gas_eV": {"r²SCAN+rVV10": 2.17, "rev-vdW-DF2": 2.05, "PBE0-D3(BJ)": 2.44, "r²SCAN": 2.48}, "r²SCAN+rVV10": {"it_is": "a converged saddle", "zero-point_energy_above_the_free_gas's_eV": 0.05, "gas's_wavenumbers_per_cm": [180, 210, 280, 370, 1340], "gas's_bonds_Å": [1.258], "nearest_contacts_Å": "O···H 2.18, O···H 2.24, O···N 2.28, O···H 2.37, O···Si 2.38, O···H 2.39", "gas's_Bader_charge": -0.32, "gas's_share_of_its_free_spin": 0.84, "from_its_centre_to_the_untouched_film's_nearest_atom_Å": 1.92, "film's_largest_move_Å": "H 0.75", "film's_strain_energy_eV": 0.98, "film's_bonds_changed": "none", "gas's_atoms_from_its_centre_Å": "O -0.02 0.53 -0.34; O 0.02 -0.53 0.34", "film's_atoms_within_4_Å_of_that_centre": "H -1.59 1.33 1.04; N 2.01 0.25 1.43; H -1.37 -0.61 2.02; Si 2.28 1.11 -0.10; N -1.90 1.73 0.16; N -0.39 -2.01 -1.67; N 2.03 0.34 -1.67; H 2.11 -0.76 1.42; Si 1.03 -1.07 -2.23; N -2.60 -0.67 -0.41; H -0.12 -2.59 -0.87; Si -2.66 -0.82 1.32; N 0.37 2.16 2.27; Si -2.14 -1.68 -1.73; Si -2.98 0.93 -0.91; N 1.79 2.83 -0.01; Si 1.46 0.99 2.93; N 0.21 -0.18 -3.57; H -0.73 -2.06 2.94; Si -1.36 0.64 -3.42; Si 0.66 3.49 1.17; N -2.38 1.63 -2.41; H -1.70 0.98 3.32; N 2.32 -2.27 -2.16; H 1.20 -3.20 1.89; H -0.19 2.54 3.04"}}, "barrier_to_diffusion_eV": {"r²SCAN+rVV10": 2.02, "rev-vdW-DF2": 1.78, "PBE0-D3(BJ)": 2.18, "r²SCAN": 2.07}, "the_step_across_that_top_in_r²SCAN+rVV10": {"gas's_move_Å": 5.8, "film's_largest_move_Å": 0.7, "smallest_ring_found_that_the_gas_passes_through": "Si₆N₆", "larger_ring_found_around_the_gas_at_the_top": "Si₇N₇", "top_above_the_minima_on_its_two_sides,_at_the_relaxations'_settings_eV": [1.67, 1.15]}}, "cell 5": {"search": "The potential tried 71 windows and relaxed 51 hops among 30 sites, in 27,131 force calls. The path repeats after 11.3 Å. DFT was run at 1 of its 5 tops, and at 2 of rival paths.", "highest_top": {"energy_above_the_free_gas_eV": {"r²SCAN+rVV10": 0.73, "rev-vdW-DF2": 0.88, "PBE0-D3(BJ)": 0.91, "r²SCAN": 0.99}, "r²SCAN+rVV10": {"it_is": "a converged saddle", "zero-point_energy_above_the_free_gas's_eV": 0.04, "gas's_wavenumbers_per_cm": [140, 190, 230, 280, 1470], "gas's_bonds_Å": [1.239], "nearest_contacts_Å": "O···H 1.99, O···H 2.07, O···H 2.10, O···H 2.11, O···H 2.32, O···H 2.35", "gas's_Bader_charge": -0.18, "gas's_share_of_its_free_spin": 0.92, "from_its_centre_to_the_untouched_film's_nearest_atom_Å": 1.79, "film's_largest_move_Å": "H 0.71", "film's_strain_energy_eV": 0.21, "film's_bonds_changed": "none", "gas's_atoms_from_its_centre_Å": "O -0.35 -0.06 0.51; O 0.35 0.06 -0.51", "film's_atoms_within_4_Å_of_that_centre": "H 0.98 -1.65 0.62; H 0.80 1.35 1.57; H -0.04 2.29 0.03; H -1.56 -1.78 -0.56; H 0.90 1.48 -1.79; H -2.30 0.61 0.92; N -0.86 -2.20 -1.16; N 1.43 -1.69 1.52; N -0.67 2.61 0.77; H 2.14 1.82 -0.32; N 1.64 1.10 2.09; Si -2.20 2.00 0.42; Si 2.47 -0.35 1.75; N 0.41 2.20 -2.30; Si -0.76 -1.49 -2.82; N -2.48 1.90 -1.31; H 0.68 -1.36 -3.12; Si -1.23 1.89 -2.72; N -1.47 0.15 -3.24; N 3.58 -0.20 0.41; Si 3.51 1.27 -0.46; Si -0.32 -3.77 -0.58; H 2.88 -2.52 -0.55; H 3.16 0.08 -2.45"}}, "barrier_to_diffusion_eV": {"r²SCAN+rVV10": 1.07, "rev-vdW-DF2": 1.21, "PBE0-D3(BJ)": 1.19, "r²SCAN": 1.12}, "the_step_across_that_top_in_r²SCAN+rVV10": {"gas's_move_Å": 1.9, "film's_largest_move_Å": 1.1, "smallest_ring_found_that_the_gas_passes_through": "Si₉N₉", "top_above_the_minima_on_its_two_sides,_at_the_relaxations'_settings_eV": [0.35, 0.02]}}}, "notes_on_the_results": {"doubts": ["The gas broke up or bonded to the film in r²SCAN+rVV10's runs at 1 of 21 sites and tops. Those runs are left out. Many starts force it into tight places, so that share isn't a likelihood. Such a reaction could hold it more tightly, or carry it through in another form. A path also has to go round any hop in which it reacts, which can make the barrier far higher.", "There is no value in cell 4. r²SCAN+rVV10 was run at 1 of the proposed tops, which left no path whose highest top it had converged. The gas reacted at 1.", "A cell with no path may be one of the higher ones, which would leave the medians too low.", "At cell 2's highest top, the gas has taken 0.4 of an electron, so it's partly an ion, which semilocal functionals tend to favour.", "At cell 2's highest top, some of the gas's spin has passed to the film.", "At cell 3's highest top, the gas has taken 0.3 of an electron, so it's partly an ion, which semilocal functionals tend to favour."]}, "run_times": ["r²SCAN+rVV10 relaxation and vibrations of the free gas, in VASP (2 atoms): 442 s on 16 vCPUs (AMD EPYC).", "single points in r²SCAN+rVV10, then rev-vdW-DF2, then r²SCAN, then PBE0-D3(BJ), in VASP, 15 runs (2 to 134 atoms): 340 to 3,588 s each on 16 vCPUs (AMD EPYC, Intel Xeon).", "r²SCAN+rVV10 relaxation of the film alone, in VASP, 7 runs (132 atoms): 137 to 338 s each on 16 vCPUs (AMD EPYC, Intel Xeon).", "the search for sites and paths with the learned potential PET-MAD-S 1.6, 5 runs (134 atoms): 3,244 to 6,746 s each on 16 vCPUs (AMD EPYC).", "r²SCAN+rVV10 relaxation of the gas at a site, in VASP, 11 runs (134 atoms): 334 to 1,682 s each on 16 vCPUs (AMD EPYC, Intel Xeon).", "r²SCAN+rVV10 search for the saddle at a top, in VASP, 10 runs (134 atoms): 725 to 3,179 s each on 16 vCPUs (AMD EPYC, Intel Xeon).", "r²SCAN+rVV10 relaxations from both sides of the highest top, in VASP, 4 runs (134 atoms): 2,316 to 4,530 s each on 16 vCPUs (AMD EPYC, Intel Xeon).", "single points in r²SCAN+rVV10, in VASP, 9 runs (132 atoms): 184 to 363 s each on 16 vCPUs (AMD EPYC, Intel Xeon).", "r²SCAN+rVV10 vibrations of the gas in the held film, in VASP, 9 runs (134 atoms): 1,099 to 1,561 s each on 16 vCPUs (AMD EPYC, Intel Xeon)."]}